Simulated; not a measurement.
{"formula": "Ba3CaBi2O9", "space_group": "Immm", "property": "refractive index and optical absorption", "method": {"name": "r²SCAN by independent particles, moved to HSE06's gap, without excitons, local fields, phonons or spin–orbit coupling", "program": "dft", "known_error": "In our tests on 54 crystals with direct gaps over 1.2 eV, it missed the refractive index measured below the gap by 3% on average, while Abbe numbers were about a quarter too high, and absorption near the edge was often only half the measured."}, "notes": ["If p, d or f levels of Bi form a band edge, spin–orbit coupling mixes them, which can brighten a weak or forbidden transition, though not one that parity forbids.", "The onsets share the error of HSE06's gap. In our tests on 150 semiconductors to which it gave 1 to 4 eV, HSE06 missed the measured gap by 0.3 eV on average, and was up to about 1 eV too narrow in ionic ones."], "caution": "Some of these results are doubtful; see the notes after them.", "values": {"refractive_index_at_long_wavelengths": 2.11, "electronic_permittivity": 4.47, "refractive_index_at_589_nm": 2.27, "refractive_index_at_589_nm_by_polarisation": {"along a": 2.24, "along b": 2.3, "along c": 2.26}, "birefringence_at_long_wavelengths": 0.029, "birefringence_at_589_nm": 0.056, "abbe_number": null, "onset_of_direct_absorption_at_1_per_μm_eV": 2.44, "onset_above_band_gap_eV": 0.55, "onset_of_direct_absorption_at_10_per_μm_eV": 2.98, "direct_absorption_at_589_nm_per_μm": 0.048, "efficiency_of_an_ideal_solar_cell_0.5_μm_thick_by_direct_absorption_percent": 11.1}, "structure": {"cell": {"a": 6.078, "b": 8.56, "c": 18.268}, "sites": [["Ba", "4g", 0, 0.2411, 0], ["Ba", "8l", 0, 0.2528, 0.3316], ["Ca", "4i", 0, 0, 0.1666], ["Bi", "2b", 0, 0.5, 0.5], ["Bi", "2c", 0.5, 0.5, 0], ["Bi", "4j", 0.5, 0, 0.3332], ["O", "4h", 0, 0.2444, 0.5], ["O", "8l", 0, 0.2631, 0.1591], ["O", "8m", 0.2452, 0, 0.4193], ["O", "8m", 0.2555, 0, 0.2555], ["O", "8m", 0.2624, 0, 0.0793]], "relaxed_in": "r²SCAN", "starting_structure": "a calculated one from the Materials Project"}, "ground_state": {"method": "r²SCAN", "program": "dft", "energy_above_hull_meV_per_atom": 0, "magnetic_order": "none"}, "notes_on_the_results": {"notes": ["Every transition is moved up by 0.87 eV, which makes the least direct gap 1.88 eV, as in HSE06. That is also its band gap.", "The transition across r²SCAN's least direct gap, at Γ, is forbidden or nearly so: its Kane energy 2|p|²/m is under 0.01 eV. The first transition at that point whose mean Kane energy is 1 eV or more lies 0.58 eV higher.", "Direct absorption that is under 1 per μm, but can still matter in a thick piece, begins at the least direct gap of 1.88 eV.", "The polarisations' onsets lie close together: their spread, from where one reaches 1 per μm to where all do, is 0.06 eV.", "Up to 9 eV, the mean ε₂, smoothed, has peaks of 1.8 at 3.2 eV, 2.4 at 5.0 eV and 5.5 at 7.7 eV.", "Light of 589 nm lies above the direct gap, so the index there is the real part of a complex one, which we haven't tested and which can change fast with the wavelength. The mean index rises by 0.2445 from 656 to 486 nm, for an Abbe number of 5.2, which doesn't count, since the crystal absorbs at or near those wavelengths.", "Sunlight (AM1.5G) offers 17.4 mA/cm² above the band gap of 1.88 eV, of which a film 500 nm thick on a mirror, with no reflection at its front, absorbs 7.7. With only the radiative loss of a perfect absorber with that gap, a film's efficiency would be 11.1%.", "Spin–orbit coupling, which is left out, widens the least direct gap by 0.05 eV, and may move the onsets by as much.", "The remaining notes are on the crystal's structure and ground state.", "At its size, the gap in r²SCAN is typically 20 to 40% too narrow, by our tests, and can be under half the real one."]}, "run_times": {"this_property": ["HSE06 single point with band energies (30 atoms, 48 k-points, bands at 3 k-points): 58 s on 32 vCPUs (AMD EPYC).", "r²SCAN single point with independent-particle optics, 2 runs (30 atoms, 48 k-points): 26 s (1 k-point for the optics, 80 empty bands) and 24 min (138 empty bands) on 4 vCPUs (AMD EPYC).", "Together these used 2.2 vCPU-hours."]}}